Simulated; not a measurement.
{"material": "amorphous SiO₂/largely crystalline HfO₂ with an oxide layer of 50% Sm and 50% Ti", "family": "dipole layers between amorphous silica and largely crystalline hafnia", "design": {"dopant": "Ti", "codopant": "Sm", "share": 50}, "added_cations_1e14_per_cm2": {"Sm": 3.63, "Ti": 3.63}, "method": "Learned potentials made this structure. NEP89 quenched the two films, and PET-MAD relaxed them, and then, with every mass set to 25 u, melted the middle of the stack at 5000 K, held it at 3200 K for 4.5 ps, cooled it to 1400 K in 9 ps and then to 100 K, and relaxed it. r²SCAN in our DFT code at 500 eV (PAW, Γ point, dipole correction) then relaxed it for up to 12 steps, towards 0.12 eV/Å. Atoms tagged 0 stayed where the potentials put them, and those tagged 2 moved as one body. The undoped stacks' and crystalline oxides' values were calculated beforehand in our DFT code, with the same PAW files. A threshold shift is the vacuum step of a blank, which is the same stack with a layer of HfO₂, less this stack's. The learned potential is poor for open 4f shells, so it melted Y in place of Sm, and only the DFT relaxation tells the two apart. There Sm is trivalent, with its 4f electrons held in the core, so their levels are left out of the gap.", "check_against_measurements": "This method missed its check: for six elements, differences between mean shifts were 0.32 V off, where 0.25 was allowed and predicting no change gives 0.44. That supports a large change's direction, and not its size. The other quantities are unchecked. No measured shift was compared for Sm. Measured with Ti alone, in other stacks: about +0.25 V for 1 nm of its oxide (Maeng et al., Applied Physics Letters 96, 082905, 2010).", "limits": "There is no silicon channel, gate metal or fixed charge, and the layer was put at the interface by hand. The potentials have no explicit long-range electrostatics. PET-MAD's energies favour large dipoles more than r²SCAN's do, so it probably exaggerates differences between layers. The slab's free faces can set its gap. The melt's height is fixed by an assumed volume for each oxide, which the added thickness mostly repeats.", "note": "This is one small glass. Its step scatters from glass to glass by 0.6 to 1.2 V, depending on the layer, so only the mean of many is a prediction. A state's shares are as our DFT code divides it among the atoms, and another division would give other shares.", "caution": "Some of these results are doubtful; see the notes after them.", "zero_of_the_shifts": "The blank only adds HfO₂ to HfO₂, which should shift nothing, yet its vacuum step lies 0.26 ± 0.05 V from that of the stack with no layer, for an unknown cause. So the zero of these shifts is unsure by about that much, and those from the blank were mostly more negative than the measured ones. This layer's mean shift is negative from the blank and positive from the stack with no layer, so the calculation doesn't show which way it moves a threshold.", "threshold_shift_of_all_cells_V": {"mean": -0.202, "standard_error": 0.065, "cells": 126, "mean_from_the_stack_with_no_layer": 0.062}, "r2SCAN": {"vacuum_step_hafnia_less_silica_eV": -1.105, "slab_gap_eV": 3.162, "highest_filled_state_shares": {"O": 0.95, "Si": 0.01, "Hf": 0.04, "Ti": 0.0, "Sm": 0.0}, "lowest_empty_state_shares": {"O": 0.2, "Si": 0.0, "Hf": 0.02, "Ti": 0.75, "Sm": 0.02}, "threshold_shift_V": -0.575, "largest_force_left_eV_per_angstrom": 0.06, "dopants": {"Sm": {"effective_coordination_number": 5.4, "oxygen_bond_angstrom": 2.322, "share_of_its_oxygens_on_Si": 0.56, "share_of_its_oxygens_on_Hf": 0.25}, "Ti": {"effective_coordination_number": 4.12, "oxygen_bond_angstrom": 1.848, "share_of_its_oxygens_on_Si": 0.33, "share_of_its_oxygens_on_Hf": 0.33}}, "Si_O_Si_bridges": 40, "oxygens_on_one_Si": 16, "O_O_bonds": 0}, "structure_from_the_learned_potentials": {"cell_angstrom": [10.5, 10.5, 29.0], "elements": "O O Si O O Si O Si Si O O O Si O O O O O O O O O O Si O O O O O Si Si O Si Si O O O O Si O O O O Si Si O Si Si Si O O Si Si O Si O O O Si O O O Si O Si O O Si O O O Si O O Hf O O O Hf O Hf O O O O O O Hf O O Hf O O O O O Hf O Hf O Hf O Hf O Hf Hf O Hf Hf Hf O Hf O O Hf O O Hf O Hf O Hf O O O O O O O O Hf Hf O Hf O O O O Hf O Hf O O O O O O O O O Ti O O O O O Sm Sm Ti Sm Ti Sm O Ti O O", "tags": "1011100100000111101111000110011001011110001000101000001011010010000110101212212112111221121111211222112222122221212121221122122111121112222112121111111111111111111111", "positions_angstrom": [[8.999, 4.128, 16.69], [4.267, 9.809, 8.699], [3.949, 0.899, 17.899], [2.546, 6.194, 17.086], [4.032, 9.952, 18.722], [1.011, 0.326, 6.652], [6.202, 9.382, 6.779], [9.611, 2.928, 15.805], [4.406, 6.244, 7.121], [1.91, 1.123, 5.55], [3.037, 5.492, 7.511], [6.726, 3.792, 5.091], [10.164, 8.204, 6.539], [1.217, 6.533, 9.802], [8.697, 2.932, 11.605], [2.049, 9.223, 10.247], [0.692, 3.389, 15.582], [7.624, 4.59, 7.509], [4.249, 8.146, 11.147], [2.811, 5.662, 14.083], [0.548, 2.094, 12.896], [3.082, 1.093, 10.135], [8.337, 10.475, 7.769], [10.288, 6.881, 9.081], [7.386, 8.302, 8.818], [2.018, 4.09, 9.326], [7.83, 8.94, 11.387], [5.408, 3.419, 7.373], [9.9, 5.67, 8.075], [2.794, 8.667, 11.569], [9.397, 2.189, 12.876], [10.489, 1.35, 7.357], [3.357, 1.663, 6.077], [2.158, 5.328, 10.374], [8.288, 2.269, 6.438], [1.565, 5.05, 11.912], [3.754, 5.705, 10.618], [5.15, 5.211, 15.286], [7.665, 7.753, 10.312], [9.252, 4.658, 5.587], [2.946, 2.609, 7.358], [0.332, 9.541, 5.926], [5.006, 6.335, 12.894], [2.288, 4.052, 7.686], [7.985, 3.82, 6.119], [8.599, 2.178, 9.073], [7.66, 2.57, 10.356], [4.647, 9.438, 7.158], [2.788, 10.324, 9.232], [0.233, 6.815, 5.904], [1.908, 10.267, 7.876], [6.268, 4.406, 8.362], [8.918, 1.454, 7.676], [4.84, 5.424, 5.755], [4.368, 6.282, 14.394], [10.433, 8.205, 8.153], [1.861, 7.618, 12.393], [6.681, 3.825, 9.819], [7.622, 9.087, 7.433], [9.116, 6.992, 10.204], [4.16, 0.255, 6.305], [5.475, 5.844, 8.329], [1.568, 6.178, 13.122], [4.175, 7.852, 6.911], [10.364, 5.351, 6.542], [8.543, 8.26, 6.38], [1.026, 4.237, 6.685], [4.908, 6.671, 11.315], [9.03, 0.558, 12.883], [4.233, 2.712, 5.161], [6.664, 1.457, 10.887], [5.255, 3.833, 5.776], [4.767, 0.601, 16.476], [6.627, 0.772, 23.849], [6.402, 2.488, 19.696], [6.63, 4.271, 23.858], [1.376, 0.77, 23.849], [4.713, 2.303, 18.359], [2.672, 9.512, 23.48], [0.118, 4.287, 20.337], [5.179, 4.108, 16.92], [9.397, 2.52, 22.09], [5.685, 0.723, 20.313], [6.869, 0.083, 14.863], [7.095, 0.753, 18.127], [9.069, 7.772, 23.901], [6.675, 6.018, 21.897], [1.688, 4.436, 17.141], [2.326, 1.027, 17.643], [6.672, 9.522, 21.892], [9.478, 7.743, 18.569], [2.438, 4.296, 19.115], [2.707, 7.795, 19.29], [5.593, 7.731, 20.247], [6.676, 2.528, 21.895], [9.285, 7.555, 16.611], [9.138, 4.28, 18.657], [1.424, 6.016, 21.897], [2.674, 2.516, 23.483], [6.628, 7.773, 23.85], [6.224, 9.465, 19.368], [4.983, 5.899, 18.06], [7.923, 9.518, 23.475], [4.144, 9.514, 22.09], [0.01, 0.77, 22.375], [7.924, 2.518, 23.479], [0.151, 0.787, 20.113], [7.924, 6.019, 23.482], [2.673, 6.014, 23.484], [0.009, 7.769, 22.376], [3.817, 7.766, 23.907], [3.954, 7.697, 17.491], [3.822, 4.264, 23.909], [8.365, 9.355, 19.126], [5.258, 7.766, 22.379], [8.253, 6.242, 19.203], [4.146, 6.016, 22.096], [9.226, 0.752, 18.533], [1.376, 7.766, 23.852], [0.013, 4.269, 22.38], [0.252, 7.736, 20.182], [1.892, 9.806, 19.736], [9.068, 0.766, 23.9], [9.395, 9.52, 22.084], [5.43, 4.21, 20.351], [3.816, 0.761, 23.902], [1.426, 2.526, 21.896], [0.37, 9.696, 18.069], [6.415, 2.809, 16.03], [3.281, 3.534, 16.317], [1.587, 6.127, 19.75], [5.263, 4.268, 22.383], [1.97, 0.728, 14.921], [1.479, 2.577, 19.816], [0.208, 5.828, 18.282], [4.149, 2.518, 22.096], [1.422, 9.517, 21.893], [9.072, 4.267, 23.903], [5.258, 0.766, 22.377], [2.691, 1.013, 20.196], [6.27, 5.887, 19.614], [1.379, 4.268, 23.857], [9.301, 1.448, 16.569], [9.396, 6.019, 22.093], [6.422, 6.755, 10.739], [5.832, 8.452, 17.719], [6.922, 4.164, 18.408], [0.257, 6.423, 14.023], [4.105, 1.72, 13.474], [0.302, 9.272, 15.037], [7.54, 9.772, 13.014], [5.736, 9.866, 12.77], [2.72, 9.093, 16.498], [2.926, 9.886, 12.632], [4.34, 7.719, 15.147], [8.367, 8.383, 13.947], [4.713, 0.966, 11.555], [4.392, 10.065, 14.522], [1.432, 10.226, 16.426], [0.807, 10.444, 13.224], [6.644, 1.09, 16.297], [2.476, 2.826, 14.261], [8.477, 2.436, 19.461], [9.742, 7.772, 14.91], [8.951, 2.824, 14.308], [0.313, 2.946, 18.203]]}, "structure_after_r2SCAN": {"cell_angstrom": [10.5, 10.5, 29.0], "elements": "O O Si O O Si O Si Si O O O Si O O O O O O O O O O Si O O O O O Si Si O Si Si O O O O Si O O O O Si Si O Si Si Si O O Si Si O Si O O O Si O O O Si O Si O O Si O O O Si O O Hf O O O Hf O Hf O O O O O O Hf O O Hf O O O O O Hf O Hf O Hf O Hf O Hf Hf O Hf Hf Hf O Hf O O Hf O O Hf O Hf O Hf O O O O O O O O Hf Hf O Hf O O O O Hf O Hf O O O O O O O O O Ti O O O O O Sm Sm Ti Sm Ti Sm O Ti O O", "tags": "1011100100000111101111000110011001011110001000101000001011010010000110101212212112111221121111211222112222122221212121221122122111121112222112121111111111111111111111", "positions_angstrom": [[8.942, 4.313, 16.494], [4.267, 9.809, 8.699], [3.863, 1.11, 17.732], [2.454, 6.392, 16.937], [3.96, 10.167, 18.546], [1.011, 0.326, 6.652], [6.202, 9.382, 6.779], [9.58, 3.108, 15.639], [4.406, 6.244, 7.121], [1.91, 1.123, 5.55], [3.037, 5.492, 7.511], [6.726, 3.792, 5.091], [10.164, 8.204, 6.539], [1.23, 6.536, 9.777], [8.704, 3.138, 11.507], [2.015, 9.24, 10.205], [0.646, 3.576, 15.399], [7.624, 4.59, 7.509], [4.24, 8.136, 10.952], [2.761, 5.714, 14.021], [0.521, 2.258, 12.718], [2.982, 1.15, 10.042], [8.337, 10.475, 7.769], [10.288, 6.881, 9.081], [7.386, 8.302, 8.818], [2.005, 4.075, 9.317], [7.882, 9.021, 11.293], [5.408, 3.419, 7.373], [9.9, 5.67, 8.075], [2.826, 8.663, 11.475], [9.382, 2.355, 12.756], [10.489, 1.35, 7.357], [3.357, 1.663, 6.077], [2.159, 5.324, 10.345], [8.288, 2.269, 6.438], [1.566, 5.041, 11.881], [3.764, 5.665, 10.574], [5.145, 5.26, 15.106], [7.69, 7.776, 10.309], [9.252, 4.658, 5.587], [2.946, 2.609, 7.358], [0.332, 9.541, 5.926], [4.945, 6.434, 12.803], [2.288, 4.052, 7.686], [7.985, 3.82, 6.119], [8.599, 2.178, 9.073], [7.686, 2.614, 10.339], [4.647, 9.438, 7.158], [2.771, 10.331, 9.208], [0.233, 6.815, 5.904], [1.908, 10.267, 7.876], [6.268, 4.406, 8.362], [8.918, 1.454, 7.676], [4.84, 5.424, 5.755], [4.318, 6.342, 14.293], [10.433, 8.205, 8.153], [1.91, 7.62, 12.304], [6.629, 3.798, 9.812], [7.622, 9.087, 7.433], [9.132, 6.991, 10.209], [4.16, 0.255, 6.305], [5.475, 5.844, 8.329], [1.529, 6.224, 13.046], [4.175, 7.852, 6.911], [10.364, 5.351, 6.542], [8.543, 8.26, 6.38], [1.026, 4.237, 6.685], [4.914, 6.685, 11.217], [8.991, 0.74, 12.757], [4.233, 2.712, 5.161], [6.816, 1.43, 10.924], [5.255, 3.833, 5.776], [4.724, 0.836, 16.333], [6.531, 0.978, 23.617], [6.354, 2.679, 19.493], [6.534, 4.478, 23.627], [1.28, 0.976, 23.618], [4.634, 2.514, 18.189], [2.576, 9.719, 23.248], [0.02, 4.49, 20.111], [5.139, 4.257, 16.788], [9.302, 2.726, 21.858], [5.625, 0.926, 20.089], [6.834, 0.257, 14.669], [7.04, 0.947, 17.918], [8.973, 7.978, 23.67], [6.58, 6.225, 21.665], [1.629, 4.613, 16.951], [2.249, 1.208, 17.416], [6.576, 9.728, 21.66], [9.402, 7.926, 18.364], [2.363, 4.497, 18.941], [2.625, 8.006, 19.099], [5.505, 7.93, 20.002], [6.58, 2.735, 21.663], [9.178, 7.707, 16.415], [9.071, 4.483, 18.45], [1.328, 6.222, 21.665], [2.578, 2.722, 23.251], [6.532, 7.979, 23.618], [6.136, 9.666, 19.126], [4.934, 6.089, 17.843], [7.828, 9.725, 23.244], [4.048, 9.721, 21.858], [-0.086, 0.976, 22.144], [7.829, 2.724, 23.248], [0.069, 0.978, 19.885], [7.828, 6.225, 23.25], [2.577, 6.22, 23.253], [-0.087, 7.975, 22.144], [3.722, 7.972, 23.675], [3.878, 7.857, 17.313], [3.726, 4.471, 23.677], [8.279, 9.528, 18.897], [5.162, 7.973, 22.147], [8.177, 6.446, 18.994], [4.051, 6.223, 21.864], [9.159, 0.915, 18.316], [1.28, 7.972, 23.62], [-0.083, 4.476, 22.148], [0.175, 7.95, 19.967], [1.806, 9.995, 19.53], [8.973, 0.973, 23.669], [9.3, 9.726, 21.852], [5.36, 4.407, 20.123], [3.721, 0.967, 23.671], [1.331, 2.732, 21.664], [0.302, 9.869, 17.848], [6.403, 2.99, 15.872], [3.232, 3.718, 16.179], [1.506, 6.332, 19.529], [5.167, 4.475, 22.152], [1.908, 0.861, 14.705], [1.398, 2.78, 19.603], [0.128, 6.03, 18.072], [4.053, 2.725, 21.864], [1.326, 9.723, 21.661], [8.976, 4.473, 23.671], [5.162, 0.973, 22.145], [2.604, 1.217, 19.969], [6.207, 6.085, 19.412], [1.284, 4.475, 23.626], [9.302, 1.62, 16.374], [9.301, 6.225, 21.861], [6.456, 6.763, 10.726], [5.737, 8.687, 17.46], [6.872, 4.364, 18.221], [0.192, 6.494, 13.88], [4.118, 1.807, 13.33], [0.276, 9.364, 14.841], [7.508, 9.93, 12.881], [5.723, 9.838, 12.627], [2.707, 9.297, 16.288], [2.989, 9.892, 12.506], [4.273, 7.754, 15.063], [8.317, 8.532, 13.812], [4.735, 1.014, 11.415], [4.353, 10.11, 14.451], [1.373, 10.39, 16.206], [0.775, 10.534, 12.946], [6.582, 1.273, 16.108], [2.469, 3.046, 14.017], [8.426, 2.614, 19.228], [9.683, 7.89, 14.74], [8.915, 3.014, 14.154], [0.263, 3.168, 17.984]]}, "notes_on_the_results": {"known_limit": "Where our DFT code holds a lanthanide's 4f shell in the core, it uses pslibrary's PAW files with an added f projector. That projector was set by agreement with VASP, so a repeat in VASP isn't wholly independent. "}, "run_times": ["melt and quench of 2 cells with the learned potential PET-MAD, 64 runs (166 atoms): 2,433 to 7,972 s each on 4 vCPUs (AMD EPYC, Intel Xeon).", "r²SCAN relaxation in our DFT code, 128 runs (166 atoms): 126 to 1,040 s each on 16 vCPUs (AMD EPYC, Intel Xeon).", "HSE06 single point in our DFT code, 4 runs (166 atoms): 474 to 921 s each on 16 vCPUs (AMD EPYC)."]}